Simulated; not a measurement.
{"formula": "Mn5Rh6Al", "space_group": "Immm", "property": "plasma frequency and Fermi velocity", "method": {"name": "r²SCAN", "program": "The DFT code and BoltzTraP2 26.3.1", "known_error": "In our tests on 28 metals, its plasma frequencies missed the measured ones by 13% in the median and were mostly too high, most of all in the magnets Fe and FeSn, at 1.7 and 2.6 times the measured."}, "notes": ["BoltzTraP2 interpolated the bands from 10537 irreducible k-points. The sums over the Fermi surface are at 300 K, without spin–orbit coupling, averaged over magnetic domains. The plasma frequency is Drude's, unscreened. All electrons are taken to have one mean free path λ, which isn't calculated. Correlations that make electrons heavier are left out.", "These are the figures of the magnetic order that is given, and can change much with that order.", "The remaining notes are on the crystal's structure and ground state.", "A non-collinear magnetic order, of which none was calculated, may be lower.", "r²SCAN can give a metal moments that are too large, or that the real one lacks, and can choose the wrong order.", "r²SCAN's large moments on Mn made several metals' volumes over 5% too large in our tests."], "caution": "The crystal's structure or ground state is in some doubt; see the notes after the results.", "values": {"plasma_frequency_eV": 2.62, "rms_fermi_velocity_1e5_m_per_s": 2.83, "resistivity_times_mean_free_path_1e-16_ohm_m2": 21.7, "lowest_plasma_frequency_eV": 2.54, "highest_plasma_frequency_eV": 2.76, "resistivity_times_mean_free_path_along_best_axis_1e-16_ohm_m2": 20.4, "resistivity_times_mean_free_path_along_worst_axis_1e-16_ohm_m2": 22.9}, "structure": {"cell": {"a": 4.317, "b": 5.953, "c": 12.946}, "sites": [["Mn", "2a", 0, 0, 0], ["Mn", "4i", 0, 0, 0.331], ["Mn", "4j", 0.5, 0, 0.1661], ["Rh", "4h", 0, 0.242, 0.5], ["Rh", "8l", 0, 0.2536, 0.1644], ["Al", "2d", 0.5, 0, 0.5]], "relaxed_in": "r²SCAN", "starting_structure": "a calculated one from the Alexandria database"}, "ground_state": {"method": "r²SCAN", "program": "dft", "energy_above_hull_meV_per_atom": 1, "magnetic_order": "antiferromagnetic"}, "notes_on_the_results": {"notes": ["The plasma frequency is 2.76 eV along a, 2.56 along b and 2.54 along c, with a root mean square of 2.62. On their own k-mesh, these sums have 0.46 states per eV and atom at the Fermi level.", "The resistivity times λ is 20.4 × 10⁻¹⁶ Ω m² along a, 22.0 along c and 22.9 along b, with a harmonic mean of 21.7.", "The remaining notes are on the crystal's structure and ground state.", "In its magnetic order, a distortion strains the crystal by up to 0.3%, which is averaged out in the structure that is given."]}, "run_times": {"this_property": ["r²SCAN single point with band energies, 78 runs (24 atoms, 288 k-points, spin-polarised): from 53 s (bands at 82 k-points) to 8.5 min (bands at 251 k-points) on 16 vCPUs, summing to 3.4 h.", "BoltzTraP2, band interpolation and Boltzmann transport, 4 runs (24 atoms, 24 bands): from 4 s (82 irreducible k-points) to 12 s (1,366 irreducible k-points) on 4 vCPUs (AMD EPYC), summing to 28 s.", "BoltzTraP2, band interpolation and Boltzmann transport, 2 runs (24 atoms, 24 bands): 40 s (3,596 irreducible k-points) and 5.7 min (10,537 irreducible k-points) on 32 vCPUs.", "Together these used 58 vCPU-hours."]}}